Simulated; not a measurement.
{"formula": "MgCdTe2", "space_group": "P3m1", "property": "second-order optical susceptibility", "method": {"name": "r²SCAN perturbation theory to third order, for the electrons at low frequency with the ions held, on the structure from r²SCAN+rVV10", "program": "The DFT code, with our own scripts for the figures over directions", "known_error": "In our tests on 17 crystals with gaps over 1.5 eV in r²SCAN, a main entry was typically 15% from the one measured with infrared light and at worst 3 times it, in NaNO₂, and small entries were far rougher."}, "notes": ["The response has local fields but no excitons, and keeps r²SCAN's own gap, which is about 1.6 eV on its k-mesh, though a mesh can miss the band edges.", "d is half of χ⁽²⁾, in Voigt's notation with x along a and z along c. Symmetry, and Kleinman's at low frequency, gives the entries that aren't listed, and all change sign in the inverted crystal.", "A powder's d is Kurtz and Perry's root mean square over orientations, which ignores phase matching. The largest d is a size, without its sign.", "The values leave out spin–orbit coupling.", "The remaining notes are on the crystal's structure and ground state.", "The gap in r²SCAN+rVV10 is typically 20 to 30% too narrow, by our tests.", "With spin–orbit coupling a gap in r²SCAN+rVV10 is usually too narrow, so it needn't be nearer the real one than the gap without."], "caution": "The crystal's structure or ground state is in some doubt; see the notes after the results.", "values": {"powder_d_pm_per_V": 20.7, "largest_d_with_pump_and_harmonic_polarised_alike_pm_per_V": 48.0, "light_polarised_for_that_d": "along c", "d_pm_per_V": {"d33": 48.0, "d22": 9.95, "d31": -7.72}, "refractive_indices_for_light_polarised": {"across c": 2.729, "along c": 2.874}, "miller_ratio_pm_per_V": 0.068}, "structure": {"cell": {"a": 4.405, "c": 7.344}, "sites": [["Mg", "1a", 0, 0, 0], ["Cd", "1b", "1/3", "2/3", 0.4666], ["Te", "1b", "1/3", "2/3", 0.841], ["Te", "1c", "2/3", "1/3", 0.2866]], "relaxed_in": "r²SCAN+rVV10", "starting_structure": "a calculated one from the Alexandria database"}, "ground_state": {"method": "r²SCAN+rVV10", "program": "dft", "energy_above_hull_meV_per_atom": 77, "magnetic_order": "none"}, "notes_on_the_results": {"notes": ["Miller's ratio is the powder's d over the cube of the mean linear susceptibility. The run bounds its own numerical error at 0.10 pm/V in an entry of d.", "The remaining notes are on the crystal's structure and ground state.", "In a separate calculation of its elastic constants at 0 K, a strain lowered the structure's energy, so it came out mechanically unstable. These values are for it undistorted.", "Another structure of this formula, one from the Materials Project in space group R3m, lies 75 meV per atom below the crystal."]}, "run_times": {"this_property": ["r²SCAN DFPT Raman tensors and χ⁽²⁾ with their ground state (4 atoms, 75 k-points, 600-point k-mesh for the density and further k-points of its own for the field's response): 92 s on 16 vCPUs (AMD EPYC)."]}}